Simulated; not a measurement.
{"film": "amorphous In–Ga–Zn oxide (In:Ga:Zn = 5:1:6)", "defect": "one added H", "method": "Plane-wave PAW DFT in VASP 6.6.1, with the potentials In_d, Ga_d_GW, Zn, O and H, at 450 eV, in a periodic amorphous cell of about 72 metal atoms, made self-consistent at the one k-point (¼, ¼, ¼). Each run begins with a rough one in PBEsol, which in a charged cell gives a BRMIX warning, as it starts from neutral atoms. Every run is a single point at a structure that r²SCAN relaxed in our DFT code, in a cell that a learned potential had quenched. A defect's structure is a minimum from a search about one site. It needn't be the lowest there, nor its charge the stable one. The cell has one defect for about 100 O, and a uniform background cancels any charge. Its O are matched to the perfect film's by the least movement, which also names any vacant site, and a distance from the defect is from the nearest of that site and its H. r²SCAN and LAK are meta-GGAs, and HSE06 is a screened hybrid. A quadrupole coupling, as NMR sees it, is C_Q = eQV_zz/h, where V_zz is the largest principal value in size of the electric field gradient at the nucleus, with the atoms at rest and no spin. η is that tensor's asymmetry, from 0 to 1, and near 1 the sign of C_Q means little. Q is 2.85783 for ²H, −25.58 for ¹⁷O, 772 for ¹¹⁵In, 107 for ⁷¹Ga and 122 for ⁶⁷Zn, in mb (Pyykkö, Mol. Phys. 116, 1328, 2018), the last good to 8%. The cores are frozen, so their polarisation is left out. The atoms described are any H, any hydroxyl's O, the nearest metal to any H on metal and, where electrons are trapped, the nearby metal or pair of metals whose spheres gain most s electrons in r²SCAN. Beside an H, those must also match the metals that hold the electrons in our DFT code. If that leaves no O or no metal, the most changed one is added, which is that within 4 Å whose 1s level the defect moves most, up or down. In, Ga and Zn count as bonded to O within 2.65, 2.35 and 2.5 Å, and to H within 2.45, 2.2 and 2.25, and H to O within 1.3.", "film's_making": "The film is modelled by 7 cubic, periodic and stoichiometric cells of 162 atoms, with no surface and no hydrogen of their own. A learned potential cooled each from a melt, at 10 K/ps from 1,900 to 700 K, at no pressure. 1 more of this film's cells was dropped for beginning to crystallise. r²SCAN relaxed the cells to zero pressure, though a cube keeps a shear stress of about 1 GPa, and aged them: it put a vacancy (neutral, and +2) or a proton at each O, or a hydride beside each metal atom, relaxed, undid that and relaxed again, and kept any form that was over 0.04 eV lower with no O–O or metal–metal bond. A wider search can still find lower ones. A sputtered or ALD film isn't made so, and its structure may differ.", "known_errors": "Against PySCF's r²SCAN with all electrons in 11 small molecules, the gradients at In, Ga and Zn were on average 10 to 12% too small with the usual potentials, and 2 to 4% with semicore ones, which free the next s and p shells. With either they were about 4% too small at O, and 3% too large at H. In four cells of amorphous InGaZnO₄, semicore potentials raised In's by 10%, Ga's by 9% and Zn's by 4%. No value here is corrected for that. In five defects' cells with the usual potentials, a cutoff of 600 eV or four k-points moved an element's in r²SCAN by under 1% on average. No larger cell was tried, and no second code has repeated a film.", "lab_check": "Against seven measured couplings of Zn, Ga and O in crystalline oxides and hydroxides, r²SCAN's median miss was 20%, which misses our bar of 15%, LAK's 20% and HSE06's 18%. r²SCAN's were 20 to 26% too small at three Ga, 43% at the one Zn, and up to 17% too large at three O. With semicore potentials, which we tried afterwards, its median miss was 18%. We found none at In or H, or in a film.", "series": "Quadrupole couplings: added H atoms in amorphous In–Ga–Zn oxide (In:Ga:Zn = 5:1:6)", "cell": {"name": "cell 2, site 112", "atoms_with_no_defect": "In30 Ga6 Zn36 O90", "side_Å": 12.76, "film's_density_g/cm³": 6.14}, "charge": "−1", "hydrogen_is": "a hydroxyl", "atoms_within_4_Å_of_the_defect_or_described_below,_by_their_numbers_in_this_cell,_xyz_in_Å": "H 162: 0.00 0.00 0.00; O 72: -0.82 -0.56 -0.09; O 105: 1.52 0.57 -0.14; Zn 66: -0.70 -0.05 -2.18; Zn 70: 0.59 -2.25 -0.21; Zn 58: 1.38 1.16 1.73; In 22: -1.43 -0.72 2.07; Ga 30: 1.43 1.78 -1.50; O 93: 0.78 -1.71 -2.13; O 112: -0.32 0.94 2.68; O 116: -0.24 1.91 -2.17; O 132: 0.24 -2.02 2.09; Zn 64: -1.20 2.59 1.70; Zn 65: 3.43 0.00 0.02; In 17: -3.39 -0.33 -0.47; O 120: -3.16 0.47 1.40; O 74: -2.70 -0.11 -2.35; O 87: 0.75 3.05 1.77; O 151: 3.14 0.45 2.03; O 92: 2.41 -2.92 0.40; O 79: -3.00 -2.46 -0.07; In 24: -2.71 3.20 3.75", "about_this_form": ["In r²SCAN this form's highest filled level lies over the conduction edge or within 0.3 eV of it, so in a larger cell the band may take its electrons.", "Its H is bonded as at charge +1, and metals nearby trap the two further electrons. Except in Ga-rich films with no In, such forms nearly always lie over their site's form at +1 in HSE06, even with the Fermi level at the conduction edge.", "The film doesn't go back once this defect is undone, so its changes include a lasting rearrangement."], "nuclei": [{"nucleus": "²H of atom 162", "is": "a hydroxyl's H", "neighbours_(and_how_many_O_each_metal_has)": "nearest O at 0.998 and 1.63 Å; its O has Zn at 2.15 Å (5 O), Zn at 2.20 Å (5 O), In at 2.25 Å (5 O), In at 2.61 Å (6 O)", "C_Q_MHz": {"r²SCAN": 0.2, "LAK": 0.197, "HSE06": 0.2}, "η": {"r²SCAN": 0.08, "LAK": 0.08, "HSE06": 0.07}}, {"nucleus": "¹⁷O of atom 72", "is": "a hydroxyl's O", "neighbours_(and_how_many_O_each_metal_has)": "Zn at 2.15 Å (5 O), Zn at 2.20 Å (5 O), In at 2.25 Å (5 O), In at 2.61 Å (6 O); H at 0.998 Å", "from_the_defect_Å": 1.0, "in_the_perfect_film": "In at 2.10 Å (4 O), Zn at 2.14 Å (5 O), In at 2.16 Å (5 O), Zn at 2.24 Å (5 O)", "moved_from_there_Å": 1.18, "in_the_perfect_film_in_r²SCAN": {"C_Q_MHz": 2.03, "η": 0.34}, "C_Q_MHz": {"r²SCAN": -4.01, "LAK": -4.32, "HSE06": -4.06}, "η": {"r²SCAN": 0.62, "LAK": 0.51, "HSE06": 0.66}}, {"nucleus": "¹¹⁵In of atom 24", "is": "a metal with a share of the trapped electrons", "neighbours": "O at 2.18, 2.19 and 2.21 Å; nearest metal Zn at 2.62 Å", "from_the_defect_Å": 5.62, "in_the_perfect_film": "O at 2.05, 2.08, 2.12, 2.12 and 2.44 Å; nearest metal Zn at 2.88 Å", "moved_from_there_Å": 0.35, "s_electrons_gained_in_r²SCAN": 0.22, "in_the_perfect_film_in_r²SCAN": {"C_Q_MHz": 256, "η": 0.43}, "C_Q_MHz": {"r²SCAN": 313, "LAK": 317, "HSE06": 328}, "η": {"r²SCAN": 0.56, "LAK": 0.64, "HSE06": 0.6}}], "other_atoms_within_4_Å": {"columns": "the atom (and its neighbours), its distance from the defect in Å, C_Q in MHz in the perfect film in r²SCAN, the same here in r²SCAN, LAK and HSE06, and η here in r²SCAN", "rows": ["O 105 (GaZn2) 1.63 -2.84 2.70 2.60 2.79 0.80", "Zn 66 (5 O) 2.29 17.1 -11.0 -11.2 -11.2 0.42", "Zn 70 (5 O, was 4 O) 2.33 -21.5 16.3 16.7 16.4 0.85", "Zn 58 (4 O) 2.50 27.0 -21.6 -22.0 -22.8 0.48", "In 22 (5 O, was 4 O) 2.61 -173 166 163 174 0.94", "Ga 30 (4 O) 2.74 10.1 -9.4 -9.4 -9.9 0.87", "O 93 (InZn3) 2.84 -2.31 1.93 1.82 -2.06 0.96", "O 112 (InZn3) 2.86 -2.46 -2.89 -2.79 -3.01 0.10", "O 116 (InGaZn, was InGaZn2) 2.90 4.52 5.13 4.76 5.36 0.40", "O 132 (In2Zn2) 2.92 -3.87 4.17 -3.96 4.37 0.97", "Zn 64 (3 O, was 5 O) 3.32 -15.8 32.0 32.7 32.8 0.55", "Zn 65 (4 O) 3.43 30.9 31.1 31.6 31.5 0.52", "In 17 (6 O, was 5 O) 3.44 173 -302 -302 -319 0.35", "O 120 (In3, was In2Zn2) 3.49 2.89 3.96 3.72 4.21 0.62", "O 74 (InZn3) 3.58 2.81 -2.41 -2.18 -2.61 0.21", "O 87 (Zn4) 3.60 -3.56 1.88 1.82 1.90 0.71", "O 151 (In2Zn2) 3.77 0.36 0.92 0.92 -0.97 0.99", "O 92 (InZn3) 3.81 1.04 1.50 1.40 1.60 0.81", "O 79 (In2Zn) 3.88 4.72 4.04 3.67 4.34 0.53"]}, "run_times": ["r²SCAN ground state, with core levels and field gradients, in VASP, 2 runs (162 to 163 atoms): 599 to 667 s each on 16 vCPUs (AMD EPYC, Intel Xeon).", "LAK ground state, with core levels and field gradients, in VASP (163 atoms): 582 s on 16 vCPUs (Intel Xeon).", "HSE06 ground state, with core levels and field gradients, in VASP (163 atoms): 2,753 s on 16 vCPUs (AMD EPYC)."]}